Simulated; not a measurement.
{"formula": "YbMg2Bi2", "space_group": "P-3m1", "property": "optical response and colour of a metal", "method": {"name": "r²SCAN+rVV10", "program": "dft", "known_error": "In our tests on 21 metals, its reflectance near 633 nm missed the measured one by 4 percentage points in the median, but by 19 to 28 in copper, TiN and AuAl₂, and in an earlier test by 38 in VN."}, "notes": ["The spectrum is that of independent particles, without local fields or spin–orbit coupling. The free electrons' damping isn't calculated, but taken as 0.1 eV. The transitions between bands are smeared by 0.1 eV, and their lifetimes, which would smooth peaks and dips, are left out.", "A reflectance is a flat surface's at normal incidence, and the colour is that of its mirror reflection in daylight. They and ε are means over polarisations. The film is free-standing and has that mean ε, and the sunlight is AM1.5G. The sphere is far smaller than the wavelength, and a value for a range is a mean over photon energy.", "Correlation, which makes the electrons of a narrow f band heavier, is left out, so the real plasma energies are probably lower. r²SCAN+rVV10 misplaces the f levels of Yb, so the transitions from or to them are unreliable.", "The remaining notes are on the crystal's structure and ground state.", "r²SCAN binds trivalent Yb too weakly, by about 0.6 eV for each Yb atom beyond its usual error, and divalent YbCl₂ by 0.4, in our tests against measurement."], "caution": "Some of these results are doubtful; see the notes after them.", "values": {"unscreened_plasma_energy_of_free_electrons_eV": null, "polarisation_of_plasmon_and_onset": "none, as they are those of the mean ε", "lowest_plasmon_eV": null, "interband_onset_eV": null, "reflectance_percent": {"450 nm": 48, "550 nm": 39, "633 nm": 35, "650 nm": 34}, "permittivity_at_633_nm": {"ε1": 15, "ε2": 3.0}, "interband_ε2": {"0.5 eV": 4.9, "0.75 eV": 4.7, "1 eV": 4.5, "1.25 eV": 4.6, "1.5 eV": 4.0, "2 eV": 3.1, "3 eV": 24, "5 eV": 9.5}, "colour_CIELAB": {"L*": 69, "a*": 0, "b*": -10, "C*": 10}, "sunlight_absorbed_by_an_opaque_piece_percent": 63, "daylight_through_a_10_nm_film_percent": 44, "width_of_hyperbolic_range_eV": 0.0, "absorption_of_a_small_sphere_in_water_um2_per_um3": {"400 to 700 nm": 3.9, "700 to 1350 nm": 2.2}, "mean_interband_ε2_from_800_to_2500_nm": 4.6}, "structure": {"cell": {"a": 4.721, "c": 7.566}, "sites": [["Yb", "1a", 0, 0, 0], ["Mg", "2d", "1/3", "2/3", 0.3694], ["Bi", "2d", "1/3", "2/3", 0.7623]], "relaxed_in": "r²SCAN+rVV10", "starting_structure": "a measured one from the Crystallography Open Database"}, "ground_state": {"method": "r²SCAN+rVV10", "program": "dft", "energy_above_hull_meV_per_atom": 0, "magnetic_order": "none"}, "notes_on_the_results": {"notes": ["In this method it is a semimetal, whose few free carriers depend on how the Fermi level is smeared. Their plasma energy comes out about 0.6 eV (0.7 across c and 0.3 along c), which is too rough to count as a value, and the plasmon gets none either.", "Up to 8 eV, the mean ε₂ of the transitions between bands has a local peak of 24 at 3.1 eV. It is already over 1 at 0.3 eV, the lowest energy that is looked at, so no onset is given.", "Between 0.5 and 5 eV, a small sphere of it in water absorbs with its most prominent peak at 1.44 eV, where its cross-section for each volume is 2.8 μm² per μm³ and ε is 13 + 6.1i for the polarisation that absorbs most. By 5 eV that cross-section has risen further, to 54. The sphere's plasmon needs ε₁ near −3.5 and a small ε₂.", "From 3.75 eV to 3.92 eV, ε₁ is negative for one polarisation and positive for another. But to count as hyperbolic it has to be larger in size than ε₂ in both, and no such range is 0.05 eV wide. Within that stretch it comes nearest at 3.77 eV, where ε is 0.76 + 18i across c and −1.5 + 24i along c.", "The remaining notes are on the crystal's structure and ground state.", "r²SCAN puts ytterbium's filled 4f states too high, which often closes a gap. In that functional the crystal's electrons nearly fill whole bands, so the real one may well be a semiconductor.", "Spin–orbit coupling takes the ground state's density of states at the Fermi level from 0.09 to 2.25 per eV per atom. So large a change may come from a sharp peak, and is then unreliable."]}, "run_times": {"this_property": ["r²SCAN+rVV10 single point with independent-particle optics (5 atoms, 450 k-points, 46 empty bands): 8.2 min on 4 vCPUs (AMD EPYC)."]}}